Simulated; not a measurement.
{"formula": "LiAlTe2", "space_group": "I-42d", "property": "point defect", "of": {"defect": "Al on Li's site"}, "method": {"name": "HSE06 supercell at one k-point, with the atoms held where r²SCAN+rVV10 left them after a search in PBEsol, and corrected for its size", "program": "VASP 6.6.1, with our DFT code for the band gap and the permittivities, and pydefect 0.10.1 for the correction"}, "notes": ["Charges from +2 to −4 were calculated, in a supercell of 48 atoms whose images lie 11.6 Å apart. There, at one mean-value k-point, away from Γ, VASP relaxed 29 defect structures with PBEsol, and then, with r²SCAN+rVV10, the best at each charge that the defect held. A relaxation stops, often at its first step in the second functional, once it is predicted to gain under 4 meV more in the first or 8 meV in the second, and that gain is counted. One that runs out of steps may have up to 50 meV left. The size correction (after Kumagai and Oba) uses a static permittivity of 7.4 to 8.0 by axis.", "The remaining notes are on the crystal's structure and ground state.", "The gap in r²SCAN+rVV10 is typically 20 to 30% too narrow, by our tests.", "With spin–orbit coupling a gap in r²SCAN+rVV10 is usually too narrow, so it needn't be nearer the real one than the gap without."], "caution": "Some of these results are doubtful; see the notes after them.", "structure": {"cell": {"a": 6.35, "c": 11.766}, "sites": [["Li", "4a", 0, 0, 0], ["Al", "4b", 0, 0, 0.5], ["Te", "8d", 0.2669, 0.25, 0.125]], "relaxed_in": "r²SCAN+rVV10", "starting_structure": "a measured one from the Crystallography Open Database"}, "values": {"host_band_gap_eV": 3.08, "stable_charges": [2, 0, -2], "further_charges_may_be_stable": true, "transition_levels": [{"charges": "+2/0", "above_valence_band_eV": 1.73, "below_conduction_band_eV": 1.35}, {"charges": "0/-2", "above_valence_band_eV": 2.98, "below_conduction_band_eV": 0.1}]}, "ground_state": {"method": "r²SCAN+rVV10", "program": "our DFT code", "energy_above_hull_meV_per_atom": 0, "magnetic_order": "none"}, "notes_on_the_results": {"notes": ["VASP then ran HSE06 on six of the defect's structures and on the perfect cell, with the atoms held. Those are the states that were stable in r²SCAN or might become so, and the hybrid hasn't tested any other charge. The valence-band top is the perfect cell's highest level, moved by r²SCAN's step from its k-point to the true top, and the gap of 3.1 eV is HSE06's by our DFT code. These values leave out spin–orbit coupling, which narrows the ground state's gap by 0.22 eV.", "As the Fermi level rises through the gap, the defect's charge goes from +2 to 0, then −2. (+2/0) lies 1.73 eV above the valence-band top and 1.35 eV below the conduction-band bottom. It takes more than one electron at once, but there the charge +1 lies 0.06 eV higher, so near that a negative U isn't shown. (0/−2) lies 2.98 eV above the valence-band top and 0.10 eV below the conduction-band bottom. It takes more than one electron at once, but there the charge −1 lies 0.00 eV higher, so near that a negative U isn't shown.", "Counting from the valence-band top, the study from r²SCAN+rVV10's energies, in the same gap, has (+2/+1) at 1.75 eV; (+1/0) at 1.76 eV; (0/−1) at 2.86 eV; (−1/−2) at 3.04 eV.", "At a charge of +2, it has 4 Te at 2.68 Å, where Li had 4 Te at 2.75 Å. At a charge of 0, it has 4 Te at 2.83 to 3.39 Å, 1 Li at 2.94 Å and 2 Al at 3.05 Å, where Li had 4 Te at 2.75 Å (of which 1 Te is now 4.52 Å away), and lies 2.0 Å off the site. At a charge of −2, it has 2 Al at 2.64 to 2.85 Å and 2 Te at 2.86 to 3.08 Å, where Li had 4 Te at 2.75 Å (of which 2 Te are now 3.44 to 4.02 Å away), and lies 1.8 Å off the site, and one Te atom has moved 1.6 Å away from the defect's site.", "At a charge of −4 at least one starting structure didn't settle, or rearranged the whole cell, and is left out. That near the conduction-band bottom, and at so high a charge, (0/−2) may not lie in the gap at all, given the error of the correction for the cell's size.", "At a charge of 0 it has moved so far that it is really an interstitial beside a vacancy. This Al has its usual valence at a charge of +2, so at −2 the last electrons may be trapped on the host's atoms beside it. Only the nearest neighbours are listed, so longer bonds may be left out.", "HSE06 often makes so wide a gap too narrow, by a few tenths of an eV or, in the widest, by over 2 eV, so levels may lie further from one edge or both than is given, and one just inside the true gap may be missed."], "on_the_method": {"known_error": "This sort of defect wasn't checked systematically, but donors' levels deeper than 0.1 eV were 0.3 eV from measured ones on average, and anion vacancies' 0.5 eV."}}, "run_times": {"this_property": ["Our DFT code, r²SCAN single point, 2 runs (8 atoms): 8 s (36 k-points) and 10 s (200 k-points) on 4 vCPUs (AMD EPYC).", "Our DFT code, r²SCAN single point with band energies, 2 runs (8 atoms, 36 k-points): 7 s (bands at 10 k-points) and 14 s (bands at 49 k-points) on 4 vCPUs (AMD EPYC).", "Our DFT code, HSE06 single point with band energies (8 atoms, 75 k-points, bands at 4 k-points): 49 s on 16 vCPUs (AMD EPYC).", "Our DFT code, r²SCAN single point with band energies (8 atoms, 75 k-points, bands at 4 k-points): 7 s on 4 vCPUs (AMD EPYC).", "Our DFT code, r²SCAN DFPT Γ-point phonons, permittivity and Born charges with their ground state (8 atoms, 75 k-points, further k-points of its own for the field's response): 36 s on 16 vCPUs (AMD EPYC).", "pydefect, finite-size charge corrections, 35 runs: 2 to 3 s each on 4 vCPUs (AMD EPYC), summing to 89 s.", "Its runs, timed or not, include those on the perfect crystal, and the semilocal search for the defect's structures."]}}